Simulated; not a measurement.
{"material": "amorphous SiO₂/largely crystalline HfO₂ with an oxide layer of 75% Li and 25% Y", "family": "dipole layers between amorphous silica and largely crystalline hafnia", "design": {"dopant": "Y", "codopant": "Li", "share": 75}, "added_cations_1e14_per_cm2": {"Li": 5.44, "Y": 1.81}, "method": "Learned potentials made this structure. NEP89 quenched the two films, and PET-MAD relaxed them, and then, with every mass set to 25 u, melted the middle of the stack at 5000 K, held it at 3200 K for 4.5 ps, cooled it to 1400 K in 9 ps and then to 100 K, and relaxed it. r²SCAN at 500 eV (PAW, Γ point, dipole correction) then relaxed it for up to 12 steps, towards 0.12 eV/Å. Atoms tagged 0 stayed where the potentials put them, and those tagged 2 moved as one body. The undoped stacks' and crystalline oxides' values were calculated beforehand in the DFT code, with the same PAW files. A threshold shift is the vacuum step of a blank, which is the same stack with a layer of HfO₂, less this stack's.", "check_against_measurements": "This method missed its check: for six elements, differences between mean shifts were 0.32 V off, where 0.25 was allowed and predicting no change gives 0.44. That supports a large change's direction, and not its size. The other quantities are unchecked. No measured shift was compared for Li. Measured with Y alone, in other stacks: −0.14 V for 0.1 nm of its oxide, and −0.22 V for 0.7 nm (Zheng et al., IEEE Transactions on Electron Devices, 2022).", "limits": "There is no silicon channel, gate metal or fixed charge, and the layer was put at the interface by hand. The potentials have no explicit long-range electrostatics. PET-MAD's energies favour large dipoles more than r²SCAN's do, so it probably exaggerates differences between layers. The slab's free faces can set its gap. The melt's height is fixed by an assumed volume for each oxide, which the added thickness mostly repeats.", "note": "This is one small glass. Its step scatters from glass to glass by 0.6 to 1.2 V, depending on the layer, so only the mean of many is a prediction. A state's shares are as the DFT code divides it among the atoms, and another division would give other shares.", "zero_of_the_shifts": "The blank only adds HfO₂ to HfO₂, which should shift nothing, yet its vacuum step lies 0.26 ± 0.05 V from that of the stack with no layer, for an unknown cause. So the zero of these shifts is unsure by about that much, and those from the blank were mostly more negative than the measured ones.", "threshold_shift_of_all_cells_V": {"mean": -0.751, "standard_error": 0.082, "cells": 127, "mean_from_the_stack_with_no_layer": -0.49}, "r2SCAN": {"vacuum_step_hafnia_less_silica_eV": -0.826, "slab_gap_eV": 4.089, "highest_filled_state_shares": {"O": 0.94, "Si": 0.0, "Hf": 0.04, "Li": 0.02, "Y": 0.0}, "lowest_empty_state_shares": {"O": 0.52, "Si": 0.01, "Hf": 0.38, "Li": 0.06, "Y": 0.03}, "threshold_shift_V": -1.035, "largest_force_left_eV_per_angstrom": 0.569, "dopants": {"Li": {"effective_coordination_number": 3.45, "oxygen_bond_angstrom": 1.971, "share_of_its_oxygens_on_Si": 0.33, "share_of_its_oxygens_on_Hf": 0.81}, "Y": {"effective_coordination_number": 5.24, "oxygen_bond_angstrom": 2.266, "share_of_its_oxygens_on_Si": 0.36, "share_of_its_oxygens_on_Hf": 0.82}}, "Si_O_Si_bridges": 42, "oxygens_on_one_Si": 12, "O_O_bonds": 0}, "structure_from_the_learned_potentials": {"cell_angstrom": [10.5, 10.5, 28.0], "elements": "O O O O Si O Si O O O O O Si O O Si Si Si O Si Si O O O Si O Si O O Si O O O Si O O O O O Si Si O O Si O O O O O Si Si O O O O O O Si Si O Si O O O Si Si O O Si O O Si O Hf Hf O O O O O O O O O O O O Hf O O Hf Hf O O O Hf Hf O O Hf O Hf Hf O Hf Hf Hf Hf O O Hf O Hf O O O O O O O O O O Hf O O O O Hf Hf Hf Hf O O O O Hf O Hf O O Hf O O O Li Li O Li Y Y O O O Li Li Li O", "tags": "01001111001000010100011011110001001000001110110010001011111100011010110121211222221112211222122211121112112111222212111121112122211212222221211111111111111111", "positions_angstrom": [[7.958, 3.794, 7.723], [6.151, 8.412, 10.061], [5.118, 6.359, 5.423], [9.864, 5.05, 6.172], [2.973, 9.506, 9.741], [0.823, 3.136, 9.94], [2.053, 5.506, 12.421], [8.032, 9.697, 12.291], [9.252, 0.925, 7.875], [0.346, 1.408, 5.742], [2.784, 5.586, 11.0], [6.62, 9.999, 7.737], [1.799, 3.466, 8.686], [5.679, 4.941, 7.512], [5.818, 0.955, 5.564], [0.006, 7.829, 12.274], [1.825, 1.175, 6.419], [2.538, 9.604, 15.193], [1.164, 7.209, 6.63], [4.845, 2.131, 6.115], [5.746, 4.946, 5.879], [6.449, 3.565, 9.765], [5.19, 4.085, 14.813], [1.703, 10.051, 6.425], [0.246, 3.113, 11.434], [3.382, 8.646, 11.089], [6.356, 6.817, 10.363], [5.06, 5.985, 9.864], [5.318, 7.782, 7.753], [0.31, 5.913, 7.204], [3.46, 8.271, 6.078], [0.865, 4.353, 12.323], [8.858, 8.914, 8.904], [5.643, 9.071, 8.686], [4.715, 7.586, 13.268], [2.117, 8.838, 8.503], [7.311, 4.863, 5.414], [4.976, 3.59, 5.363], [1.847, 2.175, 7.707], [2.095, 8.552, 6.905], [9.108, 7.389, 9.414], [0.513, 9.396, 12.18], [7.367, 0.365, 10.036], [9.296, 1.217, 6.245], [9.457, 7.44, 13.433], [3.329, 3.803, 9.316], [4.357, 10.012, 9.004], [9.771, 6.56, 8.23], [7.755, 6.511, 9.62], [6.4, 3.652, 8.196], [5.002, 7.804, 6.153], [8.697, 2.614, 5.669], [9.996, 7.39, 10.782], [8.28, 0.032, 5.696], [9.926, 0.385, 10.229], [6.704, 1.561, 12.243], [1.304, 6.909, 12.724], [8.754, 0.023, 9.174], [6.896, 0.075, 11.623], [5.448, 9.882, 12.144], [6.719, 10.214, 6.1], [3.318, 1.574, 5.841], [5.481, 2.404, 7.625], [9.155, 3.335, 11.542], [0.638, 0.203, 11.226], [8.514, 4.124, 6.227], [2.047, 0.184, 10.396], [6.064, 8.851, 5.475], [4.082, 4.793, 10.408], [6.632, 6.58, 11.933], [1.253, 4.799, 7.936], [4.178, 8.907, 12.518], [6.192, 2.497, 20.813], [6.406, 7.076, 16.657], [7.656, 2.495, 22.206], [9.391, 9.827, 17.339], [2.267, 4.677, 18.503], [0.939, 5.998, 20.817], [0.939, 9.502, 20.813], [0.942, 2.501, 20.823], [8.914, 9.511, 20.616], [3.703, 7.751, 22.572], [4.803, 0.607, 18.829], [2.06, 2.756, 14.2], [10.109, 7.776, 19.047], [6.509, 4.243, 22.635], [3.666, 9.512, 20.617], [7.948, 0.154, 16.328], [9.565, 3.785, 14.857], [3.701, 4.249, 22.583], [5.079, 7.746, 21.107], [7.661, 5.994, 22.205], [0.737, 2.634, 16.779], [1.264, 7.75, 22.625], [8.917, 2.498, 20.624], [5.073, 0.748, 21.105], [0.223, 2.152, 14.974], [1.636, 0.446, 15.227], [3.735, 2.57, 16.769], [10.323, 0.751, 21.108], [1.744, 10.095, 18.122], [5.366, 5.534, 13.356], [0.621, 8.551, 17.503], [6.514, 7.746, 22.631], [3.746, 5.961, 18.545], [3.612, 9.365, 18.402], [7.661, 9.499, 22.202], [0.751, 4.573, 17.359], [6.82, 1.92, 16.903], [1.953, 5.279, 15.832], [2.411, 5.998, 22.202], [6.188, 9.497, 20.817], [2.41, 2.499, 22.211], [8.949, 4.25, 22.579], [5.044, 4.257, 18.894], [1.257, 0.748, 22.634], [10.255, 6.432, 16.936], [1.532, 8.334, 15.524], [2.404, 7.569, 18.054], [7.493, 5.356, 17.105], [8.948, 0.747, 22.58], [7.51, 7.676, 18.194], [6.702, 6.361, 14.776], [3.229, 3.883, 15.249], [6.506, 0.748, 22.631], [9.0, 1.03, 15.003], [3.699, 0.751, 22.579], [1.26, 4.252, 22.637], [10.326, 7.75, 21.104], [5.166, 2.409, 18.055], [8.86, 6.18, 18.477], [10.325, 4.247, 21.111], [4.954, 4.207, 11.704], [8.916, 6.0, 20.62], [8.953, 7.752, 22.573], [3.668, 5.995, 20.619], [2.41, 9.502, 22.201], [3.666, 2.503, 20.625], [5.073, 4.244, 21.11], [9.933, 4.472, 18.867], [6.19, 5.994, 20.82], [7.103, 3.311, 11.591], [4.58, 6.282, 16.713], [4.827, 7.789, 18.947], [3.224, 5.245, 13.522], [2.052, 1.282, 17.106], [9.264, 4.694, 13.183], [7.226, 4.358, 13.245], [2.505, 1.102, 13.48], [7.366, 8.122, 13.54], [7.41, 3.902, 15.457], [0.671, 1.621, 12.122], [7.014, 8.991, 15.652], [3.736, 9.508, 16.313], [2.883, 6.992, 16.055], [8.531, 9.034, 18.91], [0.45, 6.722, 15.025], [3.196, 9.686, 13.626]]}, "structure_after_r2SCAN": {"cell_angstrom": [10.5, 10.5, 28.0], "elements": "O O O O Si O Si O O O O O Si O O Si Si Si O Si Si O O O Si O Si O O Si O O O Si O O O O O Si Si O O Si O O O O O Si Si O O O O O O Si Si O Si O O O Si Si O O Si O O Si O Hf Hf O O O O O O O O O O O O Hf O O Hf Hf O O O Hf Hf O O Hf O Hf Hf O Hf Hf Hf Hf O O Hf O Hf O O O O O O O O O O Hf O O O O Hf Hf Hf Hf O O O O Hf O Hf O O Hf O O O Li Li O Li Y Y O O O Li Li Li O", "tags": "01001111001000010100011011110001001000001110110010001011111100011010110121211222221112211222122211121112112111222212111121112122211212222221211111111111111111", "positions_angstrom": [[7.958, 3.794, 7.723], [6.13, 8.407, 10.066], [5.118, 6.359, 5.423], [9.864, 5.05, 6.172], [2.954, 9.531, 9.72], [0.801, 3.169, 9.931], [1.966, 5.584, 12.394], [7.864, 9.692, 12.264], [9.252, 0.925, 7.875], [0.346, 1.408, 5.742], [2.712, 5.585, 10.968], [6.62, 9.999, 7.737], [1.799, 3.466, 8.686], [5.679, 4.941, 7.512], [5.818, 0.955, 5.564], [-0.071, 7.887, 12.217], [1.825, 1.175, 6.419], [2.323, 9.696, 14.956], [1.164, 7.209, 6.63], [4.845, 2.131, 6.115], [5.746, 4.946, 5.879], [6.444, 3.59, 9.763], [4.992, 4.145, 14.8], [1.703, 10.051, 6.425], [0.198, 3.176, 11.417], [3.317, 8.618, 11.018], [6.317, 6.802, 10.346], [5.004, 5.996, 9.842], [5.318, 7.782, 7.753], [0.31, 5.913, 7.204], [3.46, 8.271, 6.078], [0.789, 4.426, 12.301], [8.858, 8.914, 8.904], [5.643, 9.071, 8.686], [4.719, 7.712, 13.159], [2.117, 8.838, 8.503], [7.311, 4.863, 5.414], [4.976, 3.59, 5.363], [1.847, 2.175, 7.707], [2.095, 8.552, 6.905], [9.059, 7.381, 9.388], [0.411, 9.456, 12.141], [7.328, 0.375, 9.994], [9.296, 1.217, 6.245], [9.38, 7.471, 13.371], [3.32, 3.794, 9.303], [4.357, 10.012, 9.004], [9.771, 6.56, 8.23], [7.7, 6.507, 9.562], [6.4, 3.652, 8.196], [5.002, 7.804, 6.153], [8.697, 2.614, 5.669], [9.922, 7.396, 10.756], [8.28, 0.032, 5.696], [9.878, 0.462, 10.235], [6.666, 1.615, 12.184], [1.256, 7.013, 12.618], [8.734, 0.028, 9.175], [6.796, 0.124, 11.569], [5.277, 10.054, 11.97], [6.719, 10.214, 6.1], [3.318, 1.574, 5.841], [5.481, 2.404, 7.625], [9.106, 3.368, 11.543], [0.611, 0.263, 11.207], [8.514, 4.124, 6.227], [2.013, 0.209, 10.363], [6.064, 8.851, 5.475], [4.027, 4.812, 10.399], [6.599, 6.525, 11.907], [1.253, 4.799, 7.936], [4.107, 8.996, 12.415], [5.839, 2.574, 20.507], [5.96, 7.219, 16.624], [7.303, 2.571, 21.9], [9.115, 9.982, 17.106], [2.086, 4.604, 17.491], [0.586, 6.074, 20.51], [0.586, 9.578, 20.507], [0.588, 2.577, 20.517], [8.561, 9.587, 20.309], [3.35, 7.828, 22.266], [4.488, 0.65, 18.589], [1.888, 3.009, 14.324], [9.795, 7.892, 18.761], [6.156, 4.319, 22.329], [3.313, 9.588, 20.311], [7.651, 0.296, 16.114], [9.468, 4.0, 15.041], [3.348, 4.326, 22.277], [4.726, 7.822, 20.8], [7.308, 6.071, 21.899], [0.398, 2.591, 16.706], [0.911, 7.827, 22.319], [8.564, 2.575, 20.318], [4.72, 0.824, 20.799], [0.078, 2.157, 14.894], [1.455, 0.56, 14.948], [3.544, 2.557, 16.592], [9.97, 0.827, 20.802], [1.469, 10.208, 17.824], [5.241, 5.581, 13.347], [0.288, 8.69, 17.226], [6.161, 7.822, 22.325], [3.284, 5.996, 18.233], [3.286, 9.436, 18.126], [7.308, 9.576, 21.896], [0.179, 4.684, 16.71], [6.583, 2.022, 16.767], [1.399, 5.569, 15.308], [2.058, 6.074, 21.896], [5.835, 9.573, 20.51], [2.057, 2.575, 21.904], [8.596, 4.326, 22.273], [4.64, 4.359, 18.647], [0.904, 0.824, 22.328], [9.777, 6.638, 16.581], [1.23, 8.507, 15.288], [2.026, 7.651, 17.861], [7.008, 5.457, 17.1], [8.595, 0.823, 22.274], [7.202, 7.834, 17.996], [6.462, 6.448, 14.782], [3.011, 4.228, 15.395], [6.153, 0.824, 22.325], [8.755, 1.229, 14.868], [3.346, 0.827, 22.273], [0.907, 4.328, 22.331], [9.973, 7.827, 20.797], [4.908, 2.474, 17.899], [8.526, 6.307, 18.208], [9.972, 4.324, 20.805], [4.89, 4.222, 11.687], [8.563, 6.077, 20.313], [8.6, 7.828, 22.266], [3.315, 6.072, 20.313], [2.057, 9.579, 21.894], [3.313, 2.579, 20.318], [4.72, 4.32, 20.804], [9.733, 4.655, 18.501], [5.837, 6.07, 20.514], [7.063, 3.38, 11.611], [4.096, 6.223, 16.376], [4.562, 7.798, 18.49], [3.152, 5.373, 13.482], [1.859, 1.546, 17.164], [9.161, 4.838, 13.278], [7.135, 4.393, 13.296], [2.473, 1.45, 13.49], [7.268, 8.122, 13.54], [7.158, 3.973, 15.467], [0.666, 1.692, 12.1], [6.733, 9.118, 15.509], [3.506, 9.513, 16.08], [2.473, 7.093, 15.723], [8.261, 9.158, 18.605], [0.149, 6.931, 14.777], [3.063, 9.765, 13.454]]}, "run_times": ["melt and quench of 2 cells with the learned potential PET-MAD, 64 runs (158 atoms): 1,985 to 5,179 s each on 4 vCPUs (AMD EPYC, Intel Xeon).", "r²SCAN relaxation, 127 runs (158 atoms): 90 to 595 s each on 16 vCPUs (AMD EPYC, Intel Xeon).", "HSE06 single point, 4 runs (158 atoms): 403 to 1,016 s each on 16 vCPUs (AMD EPYC, Intel Xeon)."]}